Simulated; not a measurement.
{"formula": "Mn3FeN", "space_group": "Cmmm", "property": "electric field gradients and quadrupole couplings", "method": {"name": "r²SCAN", "program": "dft", "known_error": "In our tests on 74 crystals, none a known magnet or with a U, 83 quadrupole couplings lay typically 10% from the measured ones, but small ones can be far off, and in four salts with nearly degenerate d orbitals Fe's Mössbauer splittings were mostly 1.6 to 3 times too large."}, "notes": ["The gradients are for atoms at rest. Vzz is the tensor's principal value of largest size. A coupling is the size of eQVzz/h, for the isotope's tabulated quadrupole moment Q (Stone, IAEA, INDC(NDS)-0833, 2021). A site's number counts its element's sites in the structure's order.", "The gradients are those of the magnetic state, whose order, uneven filling of the orbitals or slight distortion can give a site a gradient or an asymmetry that the structure's symmetry forbids. Where it makes a site's atoms differ, the largest is given. An NQR line leaves out the hyperfine field of that order, which would split it.", "The remaining notes are on the crystal's structure and ground state.", "A non-collinear magnetic order, of which none was calculated, may be lower.", "r²SCAN can give a metal moments that are too large, or that the real one lacks, and can choose the wrong order.", "r²SCAN's large moments on Mn made several metals' volumes over 5% too large in our tests.", "r²SCAN puts the magnetic metals Cr, Fe and Co too low in energy beside many of their compounds, so this crystal's energy above the hull may be too high."], "caution": "Some of these results are doubtful; see the notes after them.", "values": {"sites": {"Mn1": {"Vzz_1e21_V_per_m2": -5.97, "asymmetry": 0.33, "Vzz_axis": "towards a neighbouring N", "isotope": "55Mn", "quadrupole_coupling_size_MHz": 47.6, "highest_NQR_line_MHz": 14.0}, "Mn2": {"Vzz_1e21_V_per_m2": 2.28, "asymmetry": 0.63, "Vzz_axis": "at 76° to its shortest bond (to N)", "isotope": "55Mn", "quadrupole_coupling_size_MHz": 18.2, "highest_NQR_line_MHz": 5.11}, "Mn3": {"Vzz_1e21_V_per_m2": -6.64, "asymmetry": 0.12, "Vzz_axis": "along c (towards a neighbouring N)", "isotope": "55Mn", "quadrupole_coupling_size_MHz": 53.0, "highest_NQR_line_MHz": 15.8}, "Fe": {"Vzz_1e21_V_per_m2": -3.0, "asymmetry": 0.36}, "N": {"Vzz_1e21_V_per_m2": -0.55, "asymmetry": 0.05, "isotope": "14N", "quadrupole_coupling_size_MHz": 0.27, "highest_NQR_line_MHz": 0.206}}}, "structure": {"cell": {"a": 5.632, "b": 11.141, "c": 3.851}, "sites": [["Mn", "4e", 0.25, 0.25, 0], ["Mn", "4g", 0.2383, 0, 0], ["Mn", "4j", 0, 0.3684, 0.5], ["Fe", "4j", 0, 0.1181, 0.5], ["N", "4i", 0, 0.3711, 0]], "relaxed_in": "r²SCAN", "starting_structure": "a calculated one from the Alexandria database"}, "ground_state": {"method": "r²SCAN", "program": "dft", "energy_above_hull_meV_per_atom": 83, "magnetic_order": "antiferromagnetic"}, "notes_on_the_results": {"notes": ["By Löwdin's projections, Mn1's d orbitals hold 5.62 electrons, and dxy + dx²−y² − (dxz + dyz)/2 − dz² is +0.18, with z along the axis of Vzz; Mn2's d orbitals hold 5.63 electrons, and dxy + dx²−y² − (dxz + dyz)/2 − dz² is −0.03, with z along the axis of Vzz; Mn3's d orbitals hold 5.67 electrons, and dxy + dx²−y² − (dxz + dyz)/2 − dz² is +0.18, with z along the axis of Vzz. These counts move charge from anions to cations, so they compare only between sites with like neighbours, and to about 0.03 electron. A positive imbalance makes Vzz more positive, but uneven p orbitals, which aren't counted, often outweigh it.", "At Fe and N, a coarser mesh of k-points may change the gradient by up to a quarter, or by 0.04 × 10²¹ V/m² where it is small.", "The remaining notes are on the crystal's structure and ground state.", "In its magnetic order, a distortion shifts atoms by up to 0.06 Å, which is averaged out in the structure that is given."]}, "run_times": {"this_property": ["r²SCAN single point with electric field gradients, 2 runs (20 atoms, spin-polarised): 89 s (480 k-points) and 2.6 min (960 k-points) on 16 vCPUs (AMD EPYC).", "r²SCAN single point (20 atoms, 480 k-points, spin-polarised): 2.0 min on 16 vCPUs (AMD EPYC).", "Together these used 97 vCPU-minutes."]}}